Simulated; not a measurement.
{"formula": "Ca3MgAl8", "space_group": "R3m", "property": "plasma frequency and Fermi velocity", "method": {"name": "r²SCAN", "program": "The DFT code and BoltzTraP2 26.3.1", "known_error": "In our tests on 28 metals, its plasma frequencies missed the measured ones by 13% in the median and were mostly too high, most of all in the magnets Fe and FeSn, at 1.7 and 2.6 times the measured."}, "notes": ["BoltzTraP2 interpolated the bands from 266 irreducible k-points. The sums over the Fermi surface are at 300 K, without spin–orbit coupling. The plasma frequency is Drude's, unscreened. All electrons are taken to have one mean free path λ, which isn't calculated. Correlations that make electrons heavier are left out."], "structure": {"cell": {"a": 5.591, "c": 27.303}, "sites": [["Ca", "3a", 0, 0, 0], ["Ca", "3a", 0, 0, 0.1259], ["Ca", "3a", 0, 0, 0.5027], ["Mg", "3a", 0, 0, 0.6267], ["Al", "3a", 0, 0, 0.3138], ["Al", "3a", 0, 0, 0.8133], ["Al", "9b", 0.1665, 0.8335, 0.3958], ["Al", "9b", 0.1669, 0.8331, 0.8979]], "relaxed_in": "r²SCAN", "starting_structure": "a calculated one from the Alexandria database"}, "values": {"plasma_frequency_eV": 5.88, "rms_fermi_velocity_1e5_m_per_s": 8.1, "resistivity_times_mean_free_path_1e-16_ohm_m2": 11.8, "lowest_plasma_frequency_eV": 5.63, "highest_plasma_frequency_eV": 6.0, "resistivity_times_mean_free_path_along_best_axis_1e-16_ohm_m2": 11.3, "resistivity_times_mean_free_path_along_worst_axis_1e-16_ohm_m2": 13.0}, "ground_state": {"method": "r²SCAN", "program": "dft", "energy_above_hull_meV_per_atom": 8, "magnetic_order": "none"}, "notes_on_the_results": {"notes": ["The plasma frequency is 6.00 eV in the ab plane and 5.63 along c, with a root mean square of 5.88. On their own k-mesh, these sums have 0.41 states per eV and atom at the Fermi level.", "The resistivity times λ is 11.3 × 10⁻¹⁶ Ω m² in the ab plane and 13.0 along c, with a harmonic mean of 11.8."]}, "run_times": {"this_property": ["r²SCAN single point with band energies (12 atoms, 196 k-points, bands at 42 k-points): 26 s on 4 vCPUs (AMD EPYC).", "r²SCAN single point with band energies, 4 runs (12 atoms, 196 k-points): from 13 s (bands at 98 k-points) to 33 s (bands at 320 k-points) on 16 vCPUs (AMD EPYC), summing to 95 s.", "BoltzTraP2, band interpolation and Boltzmann transport, 3 runs (12 atoms, 7 bands): from 9 s (266 irreducible k-points) to 11 s (98 irreducible k-points) on 4 vCPUs (AMD EPYC), summing to 30 s.", "Together these used 29 vCPU-minutes."]}}